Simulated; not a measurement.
{"formula": "Sr2InGeS5", "space_group": "Cmc2_1", "property": "plasma frequency and Fermi velocity", "method": {"name": "r²SCAN", "program": "The DFT code and BoltzTraP2 26.3.1", "known_error": "In our tests on 28 metals, its plasma frequencies missed the measured ones by 13% in the median and were mostly too high, most of all in the magnets Fe and FeSn, at 1.7 and 2.6 times the measured."}, "notes": ["BoltzTraP2 interpolated the bands from 273 irreducible k-points. The sums over the Fermi surface are at 300 K, without spin–orbit coupling. The plasma frequency is Drude's, unscreened. All electrons are taken to have one mean free path λ, which isn't calculated. Correlations that make electrons heavier are left out."], "caution": "Some of these results are doubtful; see the notes after them.", "values": {"plasma_frequency_eV": 2.39, "rms_fermi_velocity_1e5_m_per_s": 9.35, "resistivity_times_mean_free_path_1e-16_ohm_m2": 85.7, "lowest_plasma_frequency_eV": 0.44, "highest_plasma_frequency_eV": 4.08, "resistivity_times_mean_free_path_along_best_axis_1e-16_ohm_m2": 31.1, "resistivity_times_mean_free_path_along_worst_axis_1e-16_ohm_m2": 956}, "structure": {"cell": {"a": 4.169, "b": 17.236, "c": 11.89}, "sites": [["Sr", "4a", 0, 0.1169, 0], ["Sr", "4a", 0, 0.1247, 0.3639], ["In", "4a", 0, 0.2116, 0.6546], ["Ge", "4a", 0, 0.4388, 0.2413], ["S", "4a", 0, 0.0475, 0.6585], ["S", "4a", 0, 0.2935, 0.0153], ["S", "4a", 0, 0.3132, 0.3098], ["S", "4a", 0, 0.3553, 0.6787], ["S", "4a", 0, 0.4994, 0.4083]], "relaxed_in": "r²SCAN", "starting_structure": "a calculated one from the Alexandria database"}, "ground_state": {"method": "r²SCAN", "program": "dft", "energy_above_hull_meV_per_atom": 63, "magnetic_order": "none"}, "notes_on_the_results": {"notes": ["The plasma frequency is 4.08 eV along a, 0.59 along b and 0.44 along c, with a root mean square of 2.39. On their own k-mesh, these sums have 0.059 states per eV and atom at the Fermi level.", "The resistivity times λ is 31.1 × 10⁻¹⁶ Ω m² along a, 567 along b and 956 along c, with a harmonic mean of 85.7.", "Its free electrons move almost only along one direction. Such a metal often opens a gap by a Peierls distortion, which needs a larger cell or less symmetry than the relaxation allows."]}, "run_times": {"this_property": ["r²SCAN single point with band energies, 5 runs (18 atoms, 120 k-points): from 23 s (bands at 48 k-points) to 60 s (bands at 320 k-points) on 16 vCPUs (AMD EPYC), summing to 3.8 min.", "BoltzTraP2, band interpolation and Boltzmann transport, 3 runs (18 atoms, 4 bands): from 2 s (48 irreducible k-points) to 3 s (273 irreducible k-points) on 4 vCPUs (Intel Xeon), summing to 7 s.", "Together these used 61 vCPU-minutes."]}}